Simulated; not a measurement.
{"formula": "Ca2ZnF8", "space_group": "P-1", "property": "electric field gradients and quadrupole couplings", "method": {"name": "r²SCAN", "program": "dft", "known_error": "In our tests on 74 crystals, none a known magnet or with a U, 83 quadrupole couplings lay typically 10% from the measured ones, but small ones can be far off, and in four salts with nearly degenerate d orbitals Fe's Mössbauer splittings were mostly 1.6 to 3 times too large."}, "notes": ["The gradients are for atoms at rest. Vzz is the tensor's principal value of largest size. A coupling is the size of eQVzz/h, for the isotope's tabulated quadrupole moment Q (Stone, IAEA, INDC(NDS)-0833, 2021). A site's number counts its element's sites in the structure's order.", "The gradients are those of the magnetic state, whose order, uneven filling of the orbitals or slight distortion can give a site a gradient or an asymmetry that the structure's symmetry forbids. Where it makes a site's atoms differ, the largest is given. An NQR line leaves out the hyperfine field of that order, which would split it.", "The remaining notes are on the crystal's structure and ground state.", "Where the moments lie on non-metals, the gap in r²SCAN can be far narrower than a hybrid functional's.", "r²SCAN can choose the wrong magnetic order, or give one to a crystal that really has none."], "caution": "Some of these results are doubtful; see the notes after them.", "values": {"sites": {"Ca": {"Vzz_1e21_V_per_m2": 2.03, "asymmetry": 0.91, "isotope": "43Ca", "quadrupole_coupling_size_MHz": 2.0, "highest_NQR_line_MHz": 0.391}, "Zn": {"Vzz_1e21_V_per_m2": -5.44, "asymmetry": 0.87, "Vzz_axis": "towards a neighbouring F", "isotope": "67Zn", "quadrupole_coupling_size_MHz": 16.0, "highest_NQR_line_MHz": 4.33}, "F1": {"Vzz_1e21_V_per_m2": 1.04, "asymmetry": 0.35}, "F2": {"Vzz_1e21_V_per_m2": 8.38, "asymmetry": 0.28}, "F3": {"Vzz_1e21_V_per_m2": 24.7, "asymmetry": 0.26}, "F4": {"Vzz_1e21_V_per_m2": 18.9, "asymmetry": 0.35}}}, "structure": {"cell": {"a": 4.312, "b": 6.002, "c": 6.296, "alpha": 72.64, "beta": 71.34, "gamma": 78.36}, "sites": [["Ca", "2i", 0.3684, 0.3268, 0.3572], ["Zn", "1a", 0, 0, 0], ["F", "2i", 0.1832, 0.5745, 0.5992], ["F", "2i", 0.2539, 0.0246, 0.6847], ["F", "2i", 0.2646, 0.1919, 0.0689], ["F", "2i", 0.2992, 0.6859, 0.0716]], "relaxed_in": "r²SCAN", "starting_structure": "a calculated one from the Alexandria database"}, "ground_state": {"method": "r²SCAN", "program": "dft", "energy_above_hull_meV_per_atom": 91, "magnetic_order": "antiferromagnetic", "kind_of_order_is_decided_in_this_method": false}, "notes_on_the_results": {"notes": ["Where the asymmetry is near 1, Vzz's sign and axis say little.", "The remaining notes are on the crystal's structure and ground state.", "The crystal's relaxation began in space group C2/m with 11 atoms in the primitive cell, and didn't keep that symmetry.", "Against the structure on which the magnetic orders were first compared, the lowest one's relaxation strains the crystal by up to 5.9% and shifts atoms by up to 0.45 Å.", "Relaxed from the crystal's structure, a start with parallel spins ends as low or lower, so the magnetic order is in doubt."]}, "run_times": {"this_property": ["r²SCAN single point with electric field gradients (22 atoms, 144 k-points, spin-polarised): 31 s on 16 vCPUs (AMD EPYC)."]}}